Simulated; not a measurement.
{"material": "amorphous Ta₄₃Y₃₅Hf₂₂ oxide", "family": "amorphous high-κ oxides", "design": {"base": "Ta", "second": "Hf", "second_percent": 22, "third": "Y", "third_percent": 35, "fourth": null, "fourth_percent": 0, "nitrogen": 0}, "nominal_atomic_percent": {"Hf": 7.24, "O": 67.11, "Ta": 14.14, "Y": 11.51}, "method": "One cell of this glass, which learned potentials quenched from the melt and DFT then relaxed. One cell's values scatter about the glass's. Springs kept the hot anions from pairing. So fast a quench leaves more disorder than a real glass has, and the composition may really crystallise or unmix. VASP then calculated the cells in r²SCAN+rVV10 at one k-point, without spin. A cell counts as relaxed if no force is over 0.15 eV/Å. A learned potential proposes how the ions follow a strain or a field, and directions in which it slides are pinned. That can leave one cell's modulus a fifth too high. The moduli are Voigt's averages, an upper bound. Neighbours are counted within 1.32 times the cation's usual distance to its three nearest anions, and their means are over the cations. The mean bond length averages each kind of bond's median. The formation energy is from the elements' crystals and molecules, whose runs had their own cutoff and k-meshes, with no correction. The electrons' responses are plain r²SCAN's. The spectrum is of independent electrons on a finer mesh, with the empty bands raised by HSE06's shift. Tauc's line is fitted where α is 30,000 to 200,000 per cm, and no gap is given where it ends well below the cells' lowest transitions. The index is at 633 nm, from ε∞ in a finite field, with that spectrum's dispersion.", "check_against_measurements": {"summary": "Against measurements on dense films and bulk glasses of oxides and oxynitrides, this method's mean error, and its root-mean-square error in a change, were: density 1% low and 5% (45 cases); Young's modulus 18% low and 21% (29 cases); index 1% high and 3% (34 cases); dielectric constant κ 3% low and 37% (76 cases); Tauc gap 13% low and 23% (31 cases, and 1 with no value). Over amorphous materials of all sorts, they were 1% high and 2% for 50 bond lengths, and 1% high and 13% for 53 coordination numbers. No formation energy or thermal conductivity was compared.", "properties": {"density": {"bar": "met", "least_change_taken_as_resolved": "12%"}, "Young's modulus": {"bar": "missed, with an error in a change of 21% (23% among films), against a bar of 11% and 64% for predicting no change", "least_change_taken_as_resolved": "26%"}, "refractive index": {"bar": "missed, with an error in a change of 4.1% among films, against a bar of 3.5% and 19% for predicting no change", "least_change_taken_as_resolved": "7%"}, "dielectric constant κ": {"bar": "missed, with an error in a change of 37% (45% among films), against a bar of 15% and 90% for predicting no change", "least_change_taken_as_resolved": "57%"}, "Tauc gap": {"bar": "missed, with an error in a change of 23%, against a bar of 9% and 39% for predicting no change", "least_change_taken_as_resolved": "26%"}, "mean bond length": {"bar": "missed, with an error in a change of 2.7% among films, against a bar of 2% and 22% for predicting no change", "least_change_taken_as_resolved": "4%"}, "mean coordination number": {"bar": "missed, with an error in a change of 13% (15% among films), against a bar of 10% and 69% for predicting no change", "least_change_taken_as_resolved": "17%"}}}, "atoms_in_the_cell": {"Hf": 7, "O": 68, "Ta": 15, "Y": 11}, "density_g_per_cm3": 7.792, "youngs_modulus_gpa": 143.152, "mean_coordination": 6.455, "mean_bond_length_angstrom": 2.137, "formation_energy_ev_per_atom": -3.487, "static_dielectric_constant": 22.002, "refractive_index": 2.117, "tauc_gap_ev": 4.87, "bulk_modulus_gpa": 121.209, "shear_modulus_gpa": 54.925, "electronic_dielectric_constant": 4.325, "hse06_gap_between_levels_at_gamma_ev": 4.809, "failures": [], "structure_from_the_learned_potential": {"cubic_cell_side_angstrom": 10.939, "positions_angstrom": {"Hf": [[7.247, 10.303, 8.547], [8.49, 1.911, 7.14], [8.832, 4.708, 8.758], [1.809, 5.013, 0.206], [6.861, 6.985, 9.476], [4.246, 9.632, 3.85], [5.257, 8.488, 6.654]], "O": [[2.061, 3.964, 9.093], [0.561, 5.378, 1.872], [9.767, 7.623, 1.098], [3.195, 8.519, 0.319], [4.354, 2.783, 9.094], [10.76, 7.981, 7.119], [10.889, 3.94, 10.804], [5.111, 6.089, 2.446], [3.541, 9.091, 5.849], [5.141, 0.19, 5.055], [8.198, 8.881, 4.002], [9.379, 2.378, 5.445], [7.25, 9.009, 6.973], [5.256, 10.31, 7.802], [7.915, 9.629, 1.537], [5.3, 6.401, 6.73], [0.861, 6.86, 3.98], [5.296, 3.51, 1.268], [8.094, 0.623, 3.563], [6.333, 5.002, 9.198], [5.616, 4.886, 4.575], [0.64, 2.89, 3.943], [5.232, 0.347, 2.618], [0.91, 6.701, 10.437], [4.947, 2.709, 3.721], [2.144, 6.413, 7.909], [8.655, 6.154, 10.098], [10.504, 9.162, 4.619], [7.895, 3.935, 7.08], [0.918, 2.547, 6.773], [6.814, 1.724, 5.89], [10.813, 9.098, 9.763], [8.381, 3.513, 10.571], [7.724, 6.268, 4.955], [0.759, 1.487, 9.944], [7.561, 5.432, 2.141], [2.714, 6.285, 1.675], [3.236, 2.157, 5.678], [7.463, 3.033, 3.417], [2.784, 0.699, 8.469], [3.767, 5.758, 10.463], [2.843, 4.633, 6.51], [5.873, 10.124, 10.292], [0.34, 5.022, 5.69], [5.594, 8.317, 4.604], [1.95, 9.016, 8.423], [2.532, 0.753, 3.642], [5.241, 3.776, 6.704], [9.359, 0.319, 10.514], [9.778, 4.429, 3.391], [5.12, 7.868, 8.734], [2.672, 4.429, 3.86], [2.456, 8.903, 3.385], [7.915, 6.39, 7.555], [2.492, 3.114, 0.631], [9.631, 2.69, 8.627], [1.132, 10.816, 6.108], [10.595, 0.732, 3.948], [9.777, 2.165, 1.638], [6.171, 7.17, 0.365], [3.589, 0.826, 0.084], [6.884, 1.423, 8.524], [9.071, 0.029, 7.648], [5.195, 8.879, 2.058], [8.067, 8.818, 9.75], [10.659, 5.368, 8.247], [10.571, 9.859, 1.783], [6.817, 1.261, 0.751]], "Ta": [[1.397, 1.365, 4.991], [9.478, 9.252, 0.133], [3.967, 3.86, 5.17], [9.948, 2.22, 10.674], [9.513, 2.526, 3.585], [4.266, 7.062, 0.86], [2.682, 2.066, 9.845], [6.776, 5.3, 6.25], [9.527, 10.12, 3.367], [1.083, 4.335, 7.299], [0.745, 4.972, 3.794], [6.099, 4.43, 2.689], [6.382, 1.339, 4.125], [0.842, 7.48, 8.676], [6.292, 10.499, 1.116]], "Y": [[1.165, 7.833, 1.926], [0.452, 10.845, 8.281], [1.485, 8.526, 5.45], [3.779, 9.761, 9.504], [4.142, 5.161, 8.364], [9.449, 5.327, 1.034], [6.855, 7.559, 2.905], [6.274, 2.891, 10.279], [4.824, 1.418, 7.183], [8.869, 7.933, 5.946], [3.604, 1.923, 2.06]]}}, "structure_relaxed_by_dft": {"cubic_cell_side_angstrom": 10.872, "positions_angstrom": {"Hf": [[7.237, 10.27, 8.509], [8.462, 1.93, 7.089], [8.751, 4.72, 8.694], [1.821, 4.995, 0.228], [6.812, 6.982, 9.421], [4.184, 9.61, 3.832], [5.241, 8.48, 6.588]], "O": [[2.021, 3.925, 9.058], [0.563, 5.378, 1.886], [9.657, 7.615, 1.199], [3.118, 8.491, 0.323], [4.316, 2.788, 9.043], [10.659, 7.977, 7.058], [10.832, 3.913, 10.776], [5.072, 6.083, 2.465], [3.515, 9.108, 5.824], [5.179, 0.15, 5.067], [8.102, 8.923, 4.019], [9.357, 2.344, 5.396], [7.222, 8.967, 6.947], [5.252, 10.265, 7.774], [7.883, 9.601, 1.538], [5.233, 6.393, 6.665], [0.984, 6.712, 4.074], [5.22, 3.503, 1.267], [8.083, 0.652, 3.514], [6.323, 4.984, 9.121], [5.579, 4.843, 4.552], [0.66, 2.793, 3.878], [5.19, 0.362, 2.624], [0.862, 6.642, 10.397], [4.931, 2.683, 3.72], [2.119, 6.366, 7.833], [8.614, 6.163, 10.038], [10.521, 8.924, 4.346], [7.852, 3.934, 7.009], [0.938, 2.435, 6.739], [6.784, 1.765, 5.859], [10.739, 9.003, 9.679], [8.329, 3.501, 10.48], [7.664, 6.26, 4.886], [0.74, 1.461, 9.879], [7.513, 5.418, 2.101], [2.701, 6.262, 1.697], [3.226, 2.106, 5.647], [7.426, 3.016, 3.367], [2.769, 0.681, 8.418], [3.739, 5.737, 10.413], [2.771, 4.558, 6.468], [5.849, 10.063, 10.227], [0.239, 4.849, 5.666], [5.544, 8.273, 4.558], [1.934, 8.924, 8.338], [2.571, 0.648, 3.67], [5.2, 3.787, 6.689], [9.239, 0.301, 10.391], [9.714, 4.37, 3.338], [5.057, 7.818, 8.679], [2.67, 4.32, 3.787], [2.439, 8.813, 3.383], [7.854, 6.389, 7.503], [2.441, 3.086, 0.65], [9.651, 2.768, 8.519], [1.07, 10.661, 6.052], [10.539, 0.655, 3.937], [9.746, 2.071, 1.611], [6.137, 7.12, 0.379], [3.586, 0.822, 0.114], [6.866, 1.457, 8.483], [9.039, 0.046, 7.582], [5.135, 8.847, 2.018], [8.009, 8.758, 9.685], [10.594, 5.409, 8.21], [10.561, 9.889, 1.662], [6.784, 1.287, 0.765]], "Ta": [[1.39, 1.307, 4.991], [9.424, 9.225, 0.12], [3.939, 3.817, 5.143], [9.891, 2.225, 10.587], [9.44, 2.468, 3.532], [4.228, 7.068, 0.892], [2.663, 2.047, 9.797], [6.721, 5.296, 6.208], [9.496, 10.037, 3.269], [1.033, 4.259, 7.276], [0.742, 4.875, 3.777], [6.059, 4.421, 2.673], [6.357, 1.327, 4.099], [0.78, 7.39, 8.623], [6.238, 10.457, 1.116]], "Y": [[1.116, 7.788, 2.0], [0.463, 10.742, 8.204], [1.499, 8.431, 5.473], [3.739, 9.679, 9.43], [4.098, 5.169, 8.311], [9.401, 5.339, 1.034], [6.841, 7.542, 2.883], [6.215, 2.902, 10.22], [4.82, 1.417, 7.151], [8.81, 7.905, 5.876], [3.537, 1.926, 2.094]]}}, "run_times": ["melt and quench on the learned potential PET-MAD-S 1.6 (with VASP's single points, to correct its pressure), 6 runs (100 to 103 atoms): 3,856 to 8,103 s each on 4 vCPUs (AMD EPYC, Intel Xeon).", "r²SCAN+rVV10 relaxation in VASP, 6 runs (100 to 103 atoms): 503 to 2,068 s each on 16 vCPUs (AMD EPYC, Intel Xeon).", "r²SCAN response to a field in VASP, 4 runs (100 to 103 atoms): 1,007 to 2,556 s each on 16 vCPUs (AMD EPYC, Intel Xeon).", "r²SCAN+rVV10 force constants in VASP, 4 runs (100 to 103 atoms): 509 to 811 s each on 16 vCPUs (AMD EPYC, Intel Xeon).", "r²SCAN+rVV10 elastic constants in VASP, 6 runs (100 to 103 atoms): 824 to 1,375 s each on 16 vCPUs (AMD EPYC, Intel Xeon).", "HSE06 levels in VASP, 4 runs (100 to 103 atoms): 391 to 502 s each on 16 vCPUs (AMD EPYC, Intel Xeon).", "r²SCAN optical spectrum in VASP, 4 runs (100 to 103 atoms): 721 to 1,151 s each on 16 vCPUs (AMD EPYC, Intel Xeon)."]}